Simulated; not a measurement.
{"series": "A vacancy of N, in a stack of amorphous HfO₂ between TaN(001) electrodes with 4.8 more O per nm², by its depth", "what_changes": "its depth", "about": "These values are gathered from the members' own records, and the series may have further members that aren't given here. A pair of members is compared in the methods that have both. The methods disagree on it if two put it in opposite orders, each by more than any stated margin, and it's otherwise too close to tell if one is within that margin. Signs are counted likewise. A percentage is null where the mean size is within the margin. Agreement between methods doesn't show that they're right.", "quantities": [{"quantity": "the formation energy at the electrode's Fermi level, with atoms from their elements, in eV", "methods_and_checks": ["Plane-wave PAW DFT, with waves that fade out about a cutoff of 510 eV and end at 561, a shifted 2×2×1 k-mesh and 0.2 eV of Gaussian smearing, extrapolated to none. The meta-GGA r²SCAN relaxed all the atoms, and so did the screened hybrid HSE06 for a defect that was put over 3.5 Å into the oxide. The other values, with the meta-GGA LAK's and the GGA PBEsol's, are single points on r²SCAN's structures. Each functional's last run had a search for lower electronic states, and a free spin unless a note says otherwise. A hybrid gives the oxide the widest gap of these, and is the least suited to the metal. Against 10 measured barriers for electrons, in stacks with stoichiometric interfaces, HSE06 was 1.34 eV off on average (42% of their size), mostly too low. That failed our check, as it did no better between like cases than predicting no change. Against 8 measured barriers for electrons, in stacks with oxidised interfaces, HSE06 was 0.80 eV off on average (25% of their size), mostly too low. That failed our check, as it did no better between like cases than predicting no change. A defect's shift of the barrier had the measured sign in 9 of 9 cases in HSE06, as a median over sites, though 7 of those medians were under 0.1 eV. No formation energy or size of a shift was checked. The members also differ in their sites' own bonding. The cell is neutral, so any charge on the defect comes from the electrodes, whose Fermi level sets it. Every value is for this cell's 8.0 × 10¹³ defects per cm², with no correction to a lone defect. Inside the oxide that density favours smaller charges, lowers a positive defect's levels and raises a negative one's. No value has vibrations or temperature. "], "members": [{"member": "4.4 Å inside the electrode from interface 1, where N68 had six Ta", "HSE06": 0.57, "LAK": 0.23, "r²SCAN": 0.76, "PBEsol": 1.19}, {"member": "in the electrode's outer plane at interface 1, where N113 had five Ta and one Hf", "note": "In r²SCAN the bonding also changed over 5 Å from the defect (Hf223–O302 and Ta129–O302), which is particular to this model, and the bands' shifts include that dipole. Atoms there moved by up to 1.0 Å, so in another cell the energy could differ by half an eV or more. The barrier's shift is this form's, and not the defect's in general. In r²SCAN another form, in which no atom has left its site, is as low, within 0.01 eV, and at this cell's density shifts it by +0.00 eV instead of −0.15.", "HSE06": 2.08, "LAK": 1.89, "r²SCAN": 2.4, "PBEsol": 2.67}], "agreement": {"margin": 0.05, "all methods": {"on_each_member's_sign": {"agree": 2, "disagree": 0}, "on_each_pair's_order": {"agree": 1, "disagree": 0}}, "LAK against HSE06": {"on_each_member's_sign": {"agree": 2, "disagree": 0}, "on_each_pair's_order": {"agree": 1, "disagree": 0}, "mean_difference": -0.265, "mean_absolute_difference_as_percent_of_the_mean_size": 20.0, "mean_absolute_difference_in_changes_between_members_as_percent_of_their_mean_size": 9.9}, "r²SCAN against HSE06": {"on_each_member's_sign": {"agree": 2, "disagree": 0}, "on_each_pair's_order": {"agree": 1, "disagree": 0}, "mean_difference": 0.255, "mean_absolute_difference_as_percent_of_the_mean_size": 19.2, "mean_absolute_difference_in_changes_between_members_as_percent_of_their_mean_size": 8.6}, "PBEsol against HSE06": {"on_each_member's_sign": {"agree": 2, "disagree": 0}, "on_each_pair's_order": {"agree": 1, "disagree": 0}, "mean_difference": 0.605, "mean_absolute_difference_as_percent_of_the_mean_size": 45.7, "mean_absolute_difference_in_changes_between_members_as_percent_of_their_mean_size": 2.0}}}, {"quantity": "the shift of the electron barrier at the nearer interface, in eV", "methods_and_checks": ["Plane-wave PAW DFT, with waves that fade out about a cutoff of 510 eV and end at 561, a shifted 2×2×1 k-mesh and 0.2 eV of Gaussian smearing, extrapolated to none. The meta-GGA r²SCAN relaxed all the atoms, and so did the screened hybrid HSE06 for a defect that was put over 3.5 Å into the oxide. The other values, with the meta-GGA LAK's and the GGA PBEsol's, are single points on r²SCAN's structures. Each functional's last run had a search for lower electronic states, and a free spin unless a note says otherwise. A hybrid gives the oxide the widest gap of these, and is the least suited to the metal. Against 10 measured barriers for electrons, in stacks with stoichiometric interfaces, HSE06 was 1.34 eV off on average (42% of their size), mostly too low. That failed our check, as it did no better between like cases than predicting no change. Against 8 measured barriers for electrons, in stacks with oxidised interfaces, HSE06 was 0.80 eV off on average (25% of their size), mostly too low. That failed our check, as it did no better between like cases than predicting no change. A defect's shift of the barrier had the measured sign in 9 of 9 cases in HSE06, as a median over sites, though 7 of those medians were under 0.1 eV. No formation energy or size of a shift was checked. The members also differ in their sites' own bonding. The cell is neutral, so any charge on the defect comes from the electrodes, whose Fermi level sets it. Every value is for this cell's 8.0 × 10¹³ defects per cm², with no correction to a lone defect. Inside the oxide that density favours smaller charges, lowers a positive defect's levels and raises a negative one's. No value has vibrations or temperature. "], "members": [{"member": "4.4 Å inside the electrode from interface 1, where N68 had six Ta", "HSE06": -0.02, "LAK": -0.02, "r²SCAN": -0.02, "PBEsol": -0.02}, {"member": "in the electrode's outer plane at interface 1, where N113 had five Ta and one Hf", "note": "In r²SCAN the bonding also changed over 5 Å from the defect (Hf223–O302 and Ta129–O302), which is particular to this model, and the bands' shifts include that dipole. Atoms there moved by up to 1.0 Å, so in another cell the energy could differ by half an eV or more. The barrier's shift is this form's, and not the defect's in general. In r²SCAN another form, in which no atom has left its site, is as low, within 0.01 eV, and at this cell's density shifts it by +0.00 eV instead of −0.15.", "HSE06": -0.16, "LAK": -0.15, "r²SCAN": -0.15, "PBEsol": -0.14}], "agreement": {"margin": 0.02, "all methods": {"on_each_member's_sign": {"agree": 1, "disagree": 0, "too_close_to_tell": 1}, "on_each_pair's_order": {"agree": 1, "disagree": 0}}, "LAK against HSE06": {"on_each_member's_sign": {"agree": 1, "disagree": 0, "too_close_to_tell": 1}, "on_each_pair's_order": {"agree": 1, "disagree": 0}, "mean_difference": 0.005, "mean_absolute_difference_as_percent_of_the_mean_size": 5.6, "mean_absolute_difference_in_changes_between_members_as_percent_of_their_mean_size": 7.1}, "r²SCAN against HSE06": {"on_each_member's_sign": {"agree": 1, "disagree": 0, "too_close_to_tell": 1}, "on_each_pair's_order": {"agree": 1, "disagree": 0}, "mean_difference": 0.005, "mean_absolute_difference_as_percent_of_the_mean_size": 5.6, "mean_absolute_difference_in_changes_between_members_as_percent_of_their_mean_size": 7.1}, "PBEsol against HSE06": {"on_each_member's_sign": {"agree": 1, "disagree": 0, "too_close_to_tell": 1}, "on_each_pair's_order": {"agree": 1, "disagree": 0}, "mean_difference": 0.01, "mean_absolute_difference_as_percent_of_the_mean_size": 11.1, "mean_absolute_difference_in_changes_between_members_as_percent_of_their_mean_size": 14.3}}}]}